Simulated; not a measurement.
{"formula": "C30H18O6", "space_group": "P-1", "property": "Bader charges", "method": {"name": "r²SCAN+rVV10, with Bader's analysis of the density", "program": "our DFT code", "known_error": "In our tests on over 100 crystals, our DFT code's and VASP's mean charges of an element differed by 0.01 e in the median, and by about 0.3 e at most, in perchlorates, where our DFT code's match a calculation with all the electrons."}, "notes": ["Sites are numbered by element in the order of the structure's list, and are given only where an element's atoms differ by 0.05 e or more.", "A Bader charge is not an oxidation state: in a salt it's usually smaller, and in an alloy it also counts how the atoms share the space.", "Our own script averages the atoms' charges, and gives any maximum of the density on a bond between two like atoms of a non-metal or metalloid to those atoms.", "The remaining notes are on the crystal's structure and ground state.", "In a crystal of molecules, the gap in r²SCAN+rVV10 was typically 35 to 45% narrower than by G₀W₀ in our tests."], "values": {"mean_charges_e": {"C": 0.17, "H": 0.1, "O": -1.15}, "charges_of_unlike_sites_e": {"C1": 0.04, "C2": 0.41, "C3": 0.43, "C4": 0.03, "C5": 0.04, "C6": 0.41, "C7": -0.01, "C8": -0.01, "C9": 0.41, "C10": 0.42, "C11": 0.01, "C12": -0.01, "C13": -0.01, "C14": 0.39, "C15": -0.01}, "mean_basin_volumes_Å3": {"C": 10.6, "H": 6.4, "O": 13.4}}, "structure": {"cell": {"a": 5.646, "b": 9.454, "c": 10.994, "alpha": 107.21, "beta": 99.81, "gamma": 105.31}, "sites": [["C", "2i", 0.0328, 0.3681, 0.4124], ["C", "2i", 0.0647, 0.9839, 0.8533], ["C", "2i", 0.0664, 0.2307, 0.3236], ["C", "2i", 0.1037, 0.5465, 0.638], ["C", "2i", 0.1363, 0.4159, 0.5496], ["C", "2i", 0.1516, 0.6583, 0.9824], ["C", "2i", 0.1794, 0.178, 0.6129], ["C", "2i", 0.1873, 0.0443, 0.1975], ["C", "2i", 0.1942, 0.5858, 0.7803], ["C", "2i", 0.2652, 0.3196, 0.5992], ["C", "2i", 0.2719, 0.1823, 0.3128], ["C", "2i", 0.3916, 0.6516, 0.9938], ["C", "2i", 0.3992, 0.1381, 0.6526], ["C", "2i", 0.3964, 0.7413, 0.3384], ["C", "2i", 0.4192, 0.604, 0.8628], ["H", "2i", -0.017, 0.1076, 0.5932], ["H", "2i", 0.0418, 0.6836, 0.0522], ["H", "2i", 0.2094, 0.0733, 0.938], ["H", "2i", 0.1932, 0.7156, 0.3095], ["H", "2i", 0.3, 0.9767, 0.156], ["H", "2i", 0.4029, 0.0332, 0.6718], ["H", "2i", 0.4625, 0.2413, 0.3776], ["H", "2i", 0.4136, 0.4105, 0.1666], ["H", "2i", 0.4703, 0.3241, 0.9154], ["O", "2i", 0.0281, 0.6181, 0.8536], ["O", "2i", 0.142, 0.8721, 0.7778], ["O", "2i", 0.4744, 0.6293, 0.3707]], "relaxed_in": "r²SCAN+rVV10", "starting_structure": "a measured one from the Crystallography Open Database"}, "ground_state": {"method": "r²SCAN+rVV10", "program": "our DFT code", "energy_above_hull_meV_per_atom": 328, "magnetic_order": "none"}, "notes_on_the_results": {"notes": ["The remaining notes are on the crystal's structure and ground state.", "Its volume ends 6% smaller than in the measured structure from which it began. The calculation leaves out thermal and zero-point expansion."]}, "run_times": {"this_property": ["Our DFT code, r²SCAN+rVV10 single point with Bader charges (54 atoms, 84 k-points): 38 s on 16 vCPUs (Intel Xeon)."]}}